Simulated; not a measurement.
{"formula": "BP", "space_group": "F-43m", "property": "sound speeds, the Debye temperature, and rough estimates of the thermal conductivity", "method": {"name": "Christoffel's equation for sound, starting from the crystal as relaxed in RPBE", "program": "dft", "run_in": "RPBE", "by_quantity": ["Debye temperature, longitudinal speed of sound, transverse speed of sound: RPBE, from the elastic constants"], "in_general": "The elastic constants, from strained cells in the ground state's own method, give the speeds and the Debye temperature. Cahill's model gives the conductivity of a glass, and Slack's formula a rough one for the crystal, with no scattering calculated and the anharmonicity guessed from Poisson's ratio. In our test on 51 measured crystals, with r²SCAN's elastic constants, Slack's was typically off by a factor of 2.6, either way. The ground state's own program gives the stresses. Our own scripts fit the elastic constants to them, and apply the published formulas."}, "structure": {"cell": {"a": 4.575}, "sites": [["B", "4a", 0, 0, 0], ["P", "4c", 0.25, 0.25, 0.25]], "relaxed_in": "RPBE", "starting_structure": "a measured one from the Crystallography Open Database"}, "values": {"longitudinal_sound_speed_of_a_polycrystal_in_km/s": 11.25, "shear_sound_speed_of_a_polycrystal_in_km/s": 7.39, "Debye_mean_of_the_sound_speeds_in_km/s": 8.08, "highest_sound_speed_in_any_direction_in_km/s": 11.68, "lowest_sound_speed_in_any_direction_in_km/s": 6.72, "acoustic_impedance_of_a_polycrystal_in_MRayl": 32.6, "Debye_temperature_from_the_elastic_constants_in_K": 1051, "least_lattice_thermal_conductivity_at_300_K_by_Cahill's_model_in_W/(m_K)": 1.63, "lattice_thermal_conductivity_at_300_K_by_Slack's_formula_in_W/(m_K)": 378.7}, "notes_on_the_results": {"notes": ["Sound, from the elastic constants by the DFT code's RPBE: in a polycrystal 11.25 km/s lengthwise and 7.39 in shear, from a bulk modulus of 155 GPa, a shear modulus of 158 GPa and a density of 2.90 g/cm³. Its acoustic impedance is 32.6 MRayl.", "The three waves' speeds in km/s are 10.67, 7.88 and 7.88 along a. Over all directions they range from 6.72 to 11.68.", "Debye temperature: 1051 K, from a mean speed of 8.08 km/s, which is over the single crystal's directions and weights the slowest waves most.", "Cahill's model gives 1.63 W/(m K) at 300 K for the conductivity that its lattice would have as a glass, which is roughly the least that it could have.", "Slack's formula gives 380 W/(m K) at 300 K, for 2 atoms in the primitive cell and a Grüneisen parameter of 1.02, which is only guessed from Poisson's ratio, 0.12. No scattering of phonons was calculated."]}, "run_times": {"this_calculation": ["RPBE relaxation in a fixed cell for the elastic constants, 2 runs (2 atoms, 9×9×9 k-mesh, 3 steps): 3 s each on 4 vCPUs (Intel Xeon)."]}}